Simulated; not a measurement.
{"formula": "Cu2ZnGeS4", "space_group": "I-4", "property": "relaxed structure and ground state", "method": {"name": "rVV10", "program": "VASP 6.6.1", "in_general": "The crystal is relaxed with density functional theory in VASP, a plane-wave PAW code, using rVV10, a nonlocal van der Waals functional, with spin. DFT starts from a learned potential's guess (PET-MAD or PET-OMat) where that lies near the starting structure, and from the starting structure too where the guess goes far. A few collinear magnetic orders are tried wherever a moment survives, and the relaxation keeps the starting symmetry unless such an order lowers it. All this is at 0 K, for perfectly ordered crystals, without zero-point energy, spin–orbit coupling or a Hubbard U. VASP gives the energies, forces and stresses, and our own optimiser moves the atoms and the cell, with the stress corrected for the finite cutoff."}, "structure": {"cell": {"a": 5.388, "c": 10.697}, "sites": [["Cu", "2a", 0, 0, 0], ["Cu", "2c", 0, 0.5, 0.25], ["Zn", "2b", 0, 0, 0.5], ["Ge", "2d", 0, 0.5, 0.75], ["S", "8g", 0.244, 0.2479, 0.8736]], "relaxed_in": "rVV10", "starting_structure": "a calculated one from the Materials Cloud three-dimensional crystals database, as copied in the data set Massive Atomic Diversity", "before_relaxation": {"space_group": "I-4", "cell": {"a": 5.267, "c": 10.484}, "sites": [["Cu", "2a", 0, 0, 0], ["Cu", "2c", 0, 0.5, 0.25], ["Zn", "2b", 0, 0, 0.5], ["Ge", "2d", 0, 0.5, 0.75], ["S", "8g", 0.2442, 0.2461, 0.8736]]}}, "values": {"volume_Å3_per_atom": 19.41, "density_g_per_cm3": 4.21, "formation_energy_eV_per_atom": -0.492, "band_gap_eV": 0.28, "least_direct_gap_eV": 0.28, "magnetic_order": "none"}, "notes_on_the_results": {"notes": ["Relaxed Cu₂ZnGeS₄: space group I-4, 8 atoms in the primitive cell, 19.41 Å³ per atom, 4.21 g/cm³", "Neighbours: Cu1 has 4 S at 2.31 Å [CuS₄ tetrahedron]. Cu2 has 4 S at 2.33 Å [CuS₄ tetrahedron]. Zn has 4 S at 2.36 Å [ZnS₄ tetrahedron]. Ge has 4 S at 2.31 Å [GeS₄ tetrahedron]. S has 1 Ge at 2.31 Å, 2 Cu at 2.31 and 2.33 Å and 1 Zn at 2.36 Å. The shortest Cu–Cu distance is 3.80 Å, Cu–Zn 3.80 Å, Cu–Ge 3.80 Å and Zn–Ge 3.80 Å.", "Formation energy: −0.492 eV per atom, from fcc Cu (space group Fm-3m), hcp Zn (space group P6_3/mmc), Ge (space group Fd-3m) and orthorhombic S₈ (space group Fddd).", "Magnetism: no moments survive from a start with parallel spins.", "Band gap (rVV10): 0.28 eV, direct, at Γ."]}, "run_times": {"this_calculation": ["VASP, rVV10 single point, 2 runs (8 atoms): 28 s (32 k-points, spin-polarised, light settings) and 43 s (128 k-points) on 16 vCPUs.", "The learned potential PET-OMat, finite-difference Hessian to precondition DFT's relaxation (8 atoms): 9 s on 4 vCPUs (AMD EPYC).", "VASP, rVV10 relaxation (8 atoms, 75 k-points, 3 steps): 99 s on 16 vCPUs (Intel Xeon).", "VASP, rVV10 single point with band energies (8 atoms, 128 k-points, bands at 132 k-points): 2.3 min on 16 vCPUs (AMD EPYC).", "Together these used 82 vCPU-minutes."]}}